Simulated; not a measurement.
{"formula": "Rb2U3MoO12", "space_group": "C2/m", "property": "refractive index and optical absorption", "method": {"name": "r²SCAN+U by independent particles, moved to HSE06's gap, without excitons, local fields, phonons or spin–orbit coupling", "program": "dft", "known_error": "We have no test on magnets, and in our tests on 54 other crystals with direct gaps over 1.2 eV, it missed the refractive index measured below the gap by 3% on average."}, "notes": ["In a magnet one shift for all transitions is crude, and those within an ion's own shell, which colour many such crystals, are missing. With uranium, spin–orbit coupling could lower the edge by anything from almost nothing to about 1.2 eV, and no value from this spectrum is corrected for that. If p, d or f levels of uranium form a band edge, spin–orbit coupling mixes them, which can brighten a weak or forbidden transition, though not one that parity forbids, and can shrink the spread between polarisations. r²SCAN+U misplaces the f levels of uranium, so the transitions from or to them are unreliable.", "Spin–orbit coupling, which is left out, may change the gap and this spectrum.", "The onsets share the error of HSE06's gap. In our one test on a magnet of a 4d or 5d metal HSE06's gap was about 2 eV wider than the measured one, and in 44 magnetic insulators of 3d metals it missed by 0.7 eV on average.", "The remaining notes are on the crystal's structure and ground state.", "The gap in r²SCAN+U may be too narrow, but a U on Mo or W can also open a gap in a crystal that is really a metal.", "r²SCAN+U can choose the wrong magnetic order, or give one to a crystal that really has none.", "With a U, an order of the d orbitals can distort a crystal far more than it really does."], "caution": "Some of these results are doubtful; see the notes after them.", "structure": {"cell": {"a": 12.959, "b": 7.88, "c": 7.577, "beta": 122.33}, "sites": [["Rb", "4i", 0.3709, 0, 0.1394], ["U", "2a", 0, 0, 0], ["U", "4f", 0.25, 0.25, 0.5], ["Mo", "2c", 0, 0, 0.5], ["O", "4i", 0.0615, 0, 0.8151], ["O", "4i", 0.3213, 0, 0.5555], ["O", "8j", 0.1219, 0.1807, 0.5634], ["O", "8j", 0.1305, 0.1947, 0.1844]], "relaxed_in": "r²SCAN+U (U = 1 eV on uranium and 2.7 eV on Mo)", "starting_structure": "a calculated one from the Alexandria database"}, "values": {"refractive_index_at_long_wavelengths": 2.18, "electronic_permittivity": 4.74, "refractive_index_at_589_nm": 2.4, "refractive_index_at_589_nm_by_polarisation": {"at 43° from c": 2.21, "along b": 2.33, "at 11° from a": 2.64}, "birefringence_at_long_wavelengths": 0.109, "birefringence_at_589_nm": 0.431, "abbe_number": null, "onset_of_direct_absorption_at_1_per_μm_eV": 1.7, "onset_above_band_gap_eV": 0.46, "onset_of_direct_absorption_at_10_per_μm_eV": 3.37, "direct_absorption_at_589_nm_per_μm": 3.5, "efficiency_of_an_ideal_solar_cell_0.5_μm_thick_by_direct_absorption_percent": 20.0}, "ground_state": {"method": "r²SCAN+U", "program": "dft", "energy_above_hull_meV_per_atom": 92, "magnetic_order": "ferromagnetic"}, "notes_on_the_results": {"notes": ["Every transition is moved up by 0.35 eV, which makes the least direct gap 1.42 eV, as in HSE06. The band gap in HSE06 is 1.23 eV, and without phonons nothing is absorbed between the two.", "The transition across r²SCAN+U's least direct gap, at Γ, is forbidden or nearly so: its Kane energy 2|p|²/m is under 0.01 eV. The first transition at that point whose mean Kane energy is 1 eV or more lies 2.94 eV higher.", "Some polarisation reaches 1 per μm at 1.64 eV, and at 1.74 eV all of them do, a spread of 0.10 eV. The first polarisation lies nearly perpendicular to the ab plane and the last along b, 90° apart.", "Up to 8 eV, the mean ε₂, smoothed by 0.1 eV, has peaks of 1.6 at 2.4 eV, 4.3 at 3.6 eV and 4.0 at 6.3 eV.", "Light of 589 nm lies above the direct gap, so the index there is the real part of a complex one, which we haven't tested and which can change fast with the wavelength. The mean index doesn't rise from 656 nm to 486, where it is 2.38 and 2.17, so it has no Abbe number.", "Sunlight (AM1.5G) offers 38.4 mA/cm² above the band gap of 1.23 eV, of which a film 500 nm thick on a mirror, with no reflection at its front, absorbs 23.5 by direct transitions. With only the radiative loss of a perfect absorber with that gap, a film's efficiency would be 20.0%.", "HSE06 can hold up moments and open a false gap in a compound of a 4d or 5d metal that is really a metal, as many ruthenates and molybdates are.", "The remaining notes are on the crystal's structure and ground state.", "The crystal's structure is within 0.1 Å of space group R-3m.", "The crystal's relaxation began in space group R-3m with 18 atoms in the primitive cell, and didn't keep that symmetry."]}, "run_times": {"this_property": ["HSE06 single point with band energies, 2 runs (18 atoms, 3×3×3 k-mesh, bands at 5 k-points, spin-polarised): 3.1 to 8.8 min each on 16 vCPUs.", "PBEsol+U single point, 2 runs (18 atoms, 2×2×2 k-mesh, spin-polarised): 44 to 48 s each on 4 vCPUs (Intel Xeon).", "PBEsol+U search for the lowest filling of the orbitals (18 atoms, 2×2×2 k-mesh, spin-polarised, light settings): 4.2 min on 4 vCPUs (Intel Xeon).", "r²SCAN+U single point with independent-particle optics, 2 runs (18 atoms, 128 k-points, spin-polarised): 70 s (1 k-point for the optics, 66 empty bands) and 21 min (106 empty bands, k·p interpolation between the k-points) on 16 vCPUs (Intel Xeon).", "Together these used 9.5 vCPU-hours."]}}